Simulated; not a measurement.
{"formula": "Sr2RhPtGa4", "space_group": "Amm2", "property": "orbital make-up of the electronic states", "method": {"name": "r²SCAN, with Löwdin's projections of the states", "program": "our DFT code", "known_error": "In our tests on 61 crystals, our DFT code and VASP agreed within 0.05 eV on a centre and 1 point on a share nine times in ten, but another choice of orbitals often changes a share by 10 to 60% of itself, and typically moves a centre by 0.1 eV, or by 0.3 for an early metal's d and 0.7 for a metal's p."}, "notes": ["Our DFT code projects the states on free atoms' orbitals, made orthogonal by Löwdin's method, and our own script averages over energy, so counts and shares are approximate.", "A shell's centre is the mean energy of the middle 80% of its filled states, over all its element's atoms, and its marks are the means around their 10% and 90% points. Its count includes its share of the bonds, so a formally empty shell has one too.", "Energies are from the Fermi level, and states are counted down to −12 eV, or −17 for Ga 4s and Ga 4p. A shell may have gaps between its marks, so its centre is a mean and needn't be a level. Weight in a distant band can pull a mark far out, and the centre too.", "Densities of states are of both spins, and are converged to about 5%, except beside narrow peaks and in dips. Those at the Fermi level are averaged over about 0.1 eV, so beside a steep edge they take in its tail.", "The rest of the states lies in shells that aren't named, such as most elements' outer s, or in no orbital, as between the atoms. Most metals' empty p shells aren't projected on, so their neighbours' counts and shares take in part of that weight.", "The empty d shell of Sr is projected on for the shares, and not for the counts.", "The d shell of Sr is wide enough to take in part of the neighbours' states, so its weight at the Fermi level can be too high.", "These states are calculated without spin–orbit coupling, which would split Pt 5d."], "values": {"filled_shells": {"Rh 4d": {"electrons_per_atom": 8.5, "centre_eV": -2.44, "lower_mark_eV": -4.2, "upper_mark_eV": -1.1}, "Pt 5d": {"electrons_per_atom": 9.1, "centre_eV": -3.66, "lower_mark_eV": -5.3, "upper_mark_eV": -2.1}, "Ga 4s": {"electrons_per_atom": 1.3, "centre_eV": -6.37, "lower_mark_eV": -9.0, "upper_mark_eV": -1.8}, "Ga 4p": {"electrons_per_atom": 2.3, "centre_eV": -2.82, "lower_mark_eV": -6.9, "upper_mark_eV": -0.4}}, "states_at_the_fermi_level_per_eV_per_atom": 0.46, "mean_states_per_eV_per_atom_in_ranges_from_the_fermi_level": {"−1.5 to 0 eV": 0.52, "−0.3 to 0 eV": 0.46, "0 to 0.3 eV": 0.42, "0 to 1.5 eV": 0.38}, "shares_at_the_fermi_level_percent": {"Ga 4p": 47, "Sr 4d": 21, "Rh 4d": 13, "Pt 5d": 6, "Ga 4s": 6, "the rest": 7}, "states_at_the_fermi_level_per_eV_per_atom_of_its_element": {"Sr 4d": 0.38, "Rh 4d": 0.48, "Pt 5d": 0.22, "Ga 4s": 0.052, "Ga 4p": 0.43}}, "structure": {"cell": {"a": 7.371, "b": 4.173, "c": 11.193}, "sites": [["Sr", "2a", 0, 0, 0], ["Sr", "2b", 0.5, 0, 0.1067], ["Rh", "2a", 0, 0, 0.2696], ["Pt", "2b", 0.5, 0, 0.8334], ["Ga", "4c", 0.1881, 0, 0.7254], ["Ga", "4c", 0.3029, 0, 0.3793]], "relaxed_in": "r²SCAN", "starting_structure": "a calculated one from the Open Quantum Materials Database"}, "ground_state": {"method": "r²SCAN", "program": "our DFT code", "energy_above_hull_meV_per_atom": 41, "magnetic_order": "none"}, "notes_on_the_results": {"notes": ["Within 1.5 eV of the Fermi level the density of states, per eV and atom and averaged over about 0.1 eV, is highest (0.58) at −0.75 eV. Within 1.5 eV of the Fermi level it is lowest (0.29) at the upper end of that range."]}, "run_times": {"this_property": ["Our DFT code, r²SCAN single point with density of states, 2 runs (8 atoms, 405 k-points, 2,601-point k-mesh for the density of states): 49 to 54 s each on 16 vCPUs (AMD EPYC).", "Of these, the runs added for the analysis of the shells (methods run: r²SCAN) used 13 vCPU-minutes.", "Of these, the runs added for the analysis of the Fermi level (methods run: r²SCAN) used 14 vCPU-minutes.", "A calculation may also rest on runs that weren't added for it."]}}